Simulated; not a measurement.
{"formula": "BiMo2S2", "space_group": "P2_1/m", "property": "band gap", "method": {"name": "HSE06, without phonons or spin–orbit coupling, but for the values that name the coupling", "program": "dft", "known_error": "In our tests HSE06 closed several narrow gaps, of up to 0.3 eV, and an optical one of 0.75 eV. A zero can also be false where the real crystal has a lower symmetry."}, "notes": ["The calculation keeps the crystal's symmetry, so it could miss a gap that needs orbitals or charges to order, or atoms to pair."], "structure": {"cell": {"a": 6.658, "b": 3.238, "c": 9.88, "beta": 108.23}, "sites": [["Bi", "2e", 0.0153, 0.25, 0.1679], ["Mo", "2e", 0.1011, 0.25, 0.6101], ["Mo", "2e", 0.3461, 0.25, 0.0213], ["S", "2e", 0.4592, 0.25, 0.8173], ["S", "2e", 0.7345, 0.25, 0.4943]], "relaxed_in": "r²SCAN", "starting_structure": "a calculated one from the Alexandria database"}, "values": {"band_gap_eV": 0.0, "band_gap_with_spin_orbit_eV": 0.0}, "ground_state": {"method": "r²SCAN", "program": "dft", "energy_above_hull_meV_per_atom": 73, "band_gap_eV": 0.0, "band_gap_with_spin_orbit_eV": 0.0, "magnetic_order": "none"}, "notes_on_the_results": {"notes": ["When HSE06 is made self-consistent with spin–orbit coupling, there is still no gap."]}, "run_times": {"this_property": ["HSE06 single point with band energies (10 atoms, 72 k-points, bands at 7 k-points): 36 s on 16 vCPUs (Intel Xeon).", "HSE06 single point (10 atoms, 72 k-points): 15 s on 16 vCPUs (AMD EPYC).", "r²SCAN+SOC single point with band energies (10 atoms, 140 k-points, with a search for the band edges over many further k-points): 40 s on 16 vCPUs (Intel Xeon).", "HSE06+SOC single point with band energies (10 atoms, 72 k-points, bands at 3 k-points): 3.6 min on 32 vCPUs (Intel Xeon).", "Together these used 2.4 vCPU-hours."]}}